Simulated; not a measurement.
{"formula": "Y2CuZn3", "space_group": "Pmm2", "property": "Bader charges", "method": {"name": "r²SCAN, with Bader's analysis of the density", "program": "our DFT code", "known_error": "In our tests on over 100 crystals, our DFT code's and VASP's mean charges of an element differed by 0.01 e in the median, and by about 0.3 e at most, in perchlorates, where our DFT code's match a calculation with all the electrons."}, "notes": ["A Bader charge is not an oxidation state: in a salt it's usually smaller, and in an alloy it also counts how the atoms share the space.", "Our own script averages the atoms' charges, and gives any maximum of the density on a bond between two like atoms of a non-metal or metalloid to those atoms.", "Electrons between the atoms, as in an electride, count as an atom's unless the density has a maximum there."], "structure": {"cell": {"a": 3.543, "b": 4.36, "c": 7.585}, "sites": [["Y", "1a", 0, 0, 0], ["Y", "1b", 0, 0.5, 0.4837], ["Cu", "1c", 0.5, 0, 0.3256], ["Zn", "1c", 0.5, 0, 0.6567], ["Zn", "1d", 0.5, 0.5, 0.1587], ["Zn", "1d", 0.5, 0.5, 0.8235]], "relaxed_in": "r²SCAN", "starting_structure": "a calculated one from the Alexandria database"}, "values": {"mean_charges_e": {"Y": 1.66, "Cu": -0.93, "Zn": -0.79}, "mean_basin_volumes_Å3": {"Y": 16.2, "Cu": 20.6, "Zn": 21.3}}, "ground_state": {"method": "r²SCAN", "program": "our DFT code", "energy_above_hull_meV_per_atom": 19, "magnetic_order": "none"}, "run_times": {"this_property": ["Our DFT code, r²SCAN single point with Bader charges (6 atoms, 770 k-points): 36 s on 4 vCPUs (AMD EPYC)."]}}